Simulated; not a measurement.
{"material": "amorphous Zn₄₈In₃₉Sn₁₃ oxide", "family": "amorphous oxide semiconductors", "design": {"base": "Zn", "second": "Sn", "second_percent": 13, "third": "In", "third_percent": 39, "fourth": null, "fourth_percent": 0}, "nominal_atomic_percent": {"In": 16.77, "O": 56.99, "Sn": 5.59, "Zn": 20.65}, "method": "One cell of this glass, which learned potentials quenched from the melt and DFT then relaxed. One cell's values scatter about the glass's. Springs kept the hot anions from pairing. So fast a quench leaves more disorder than a real glass has, and the composition may really crystallise or unmix. VASP then calculated the cells in r²SCAN+rVV10 at one k-point, without spin. A cell counts as relaxed if no force is over 0.15 eV/Å. A learned potential proposes how the ions follow a strain or a field, and directions in which it slides are pinned. That can leave one cell's modulus a fifth too high. The moduli are Voigt's averages, an upper bound. Neighbours are counted within 1.32 times the cation's usual distance to its three nearest anions, and their means are over the cations. The mean bond length averages each kind of bond's median. The formation energy is from the elements' crystals and molecules, whose runs had their own cutoff and k-meshes, with no correction. The electrons' responses are plain r²SCAN's. The spectrum is of independent electrons on a finer mesh, with the empty bands raised by HSE06's shift. Tauc's line is fitted where α is 30,000 to 200,000 per cm, and no gap is given where it ends well below the cells' lowest transitions. The index is at 633 nm, from ε∞ in a finite field, with that spectrum's dispersion.", "check_against_measurements": {"summary": "Against measurements on dense films and bulk glasses of oxides and oxynitrides, this method's mean error, and its root-mean-square error in a change, were: density 1% low and 5% (45 cases); Young's modulus 18% low and 21% (29 cases); index 1% high and 3% (34 cases); dielectric constant κ 3% low and 37% (76 cases); Tauc gap 13% low and 23% (31 cases, and 1 with no value). Over amorphous materials of all sorts, they were 1% high and 2% for 50 bond lengths, and 1% high and 13% for 53 coordination numbers. No formation energy or thermal conductivity was compared.", "properties": {"density": {"bar": "met", "least_change_taken_as_resolved": "12%"}, "Young's modulus": {"bar": "missed, with an error in a change of 21% (23% among films), against a bar of 11% and 64% for predicting no change", "least_change_taken_as_resolved": "26%"}, "refractive index": {"bar": "missed, with an error in a change of 4.1% among films, against a bar of 3.5% and 19% for predicting no change", "least_change_taken_as_resolved": "7%"}, "dielectric constant κ": {"bar": "missed, with an error in a change of 37% (45% among films), against a bar of 15% and 90% for predicting no change", "least_change_taken_as_resolved": "57%"}, "mean bond length": {"bar": "missed, with an error in a change of 2.7% among films, against a bar of 2% and 22% for predicting no change", "least_change_taken_as_resolved": "4%"}, "mean coordination number": {"bar": "missed, with an error in a change of 13% (15% among films), against a bar of 10% and 69% for predicting no change", "least_change_taken_as_resolved": "17%"}}}, "atoms_in_the_cell": {"In": 16, "O": 57, "Sn": 6, "Zn": 21}, "density_g_per_cm3": 6.364, "youngs_modulus_gpa": 114.616, "mean_coordination": 5.0, "mean_bond_length_angstrom": 2.071, "formation_energy_ev_per_atom": -1.679, "bulk_modulus_gpa": 112.445, "shear_modulus_gpa": 43.085, "failures": [], "structure_from_the_learned_potential": {"cubic_cell_side_angstrom": 10.824, "positions_angstrom": {"In": [[3.446, 7.33, 0.878], [5.146, 4.868, 10.722], [1.137, 9.478, 1.471], [10.248, 4.36, 7.851], [4.126, 9.84, 3.474], [1.38, 9.574, 5.56], [3.053, 1.908, 5.872], [1.393, 1.185, 3.22], [3.185, 1.836, 0.511], [8.099, 6.917, 8.661], [5.271, 4.465, 5.547], [8.287, 1.266, 8.07], [0.921, 7.508, 9.45], [10.306, 3.834, 2.438], [0.159, 1.811, 10.43], [6.193, 8.921, 0.312]], "O": [[0.829, 3.652, 9.443], [8.73, 1.432, 6.003], [2.46, 5.583, 4.301], [10.014, 7.3, 3.26], [6.479, 1.829, 9.073], [1.554, 9.309, 7.854], [2.286, 2.932, 4.01], [7.356, 2.107, 3.181], [4.896, 8.731, 1.88], [3.433, 6.452, 7.614], [2.702, 0.126, 2.005], [6.086, 2.795, 6.505], [10.224, 1.943, 3.423], [4.29, 0.897, 4.466], [7.601, 0.174, 0.738], [10.477, 8.264, 0.38], [7.669, 8.889, 9.646], [0.622, 9.959, 3.509], [3.594, 5.162, 1.376], [6.451, 7.73, 7.503], [0.519, 3.182, 6.573], [7.897, 7.596, 4.701], [10.447, 4.734, 4.362], [8.668, 3.317, 8.674], [7.744, 7.946, 1.471], [8.431, 10.313, 3.523], [2.198, 7.899, 2.382], [9.979, 7.983, 8.459], [4.962, 6.455, 5.248], [3.74, 3.636, 9.721], [2.306, 8.854, 10.464], [3.357, 8.894, 5.226], [6.374, 5.329, 8.871], [5.143, 3.798, 3.557], [1.346, 0.813, 5.443], [4.869, 9.844, 9.508], [6.038, 9.464, 4.443], [9.838, 0.378, 9.12], [9.37, 2.68, 0.849], [3.331, 3.881, 6.661], [2.279, 6.071, 10.099], [2.026, 0.833, 9.976], [8.981, 5.87, 10.321], [6.706, 3.746, 0.648], [7.363, 4.551, 4.843], [10.092, 9.358, 6.052], [5.123, 7.027, 10.47], [0.311, 5.533, 1.551], [8.513, 5.201, 2.464], [0.898, 5.838, 7.813], [1.116, 7.435, 5.451], [9.072, 5.906, 6.769], [4.987, 1.64, 1.308], [10.404, 0.172, 1.029], [3.592, 0.668, 7.52], [6.885, 10.794, 7.062], [1.421, 2.756, 1.26]], "Sn": [[8.827, 5.879, 4.557], [2.497, 4.691, 8.454], [9.392, 6.773, 1.316], [8.81, 0.972, 2.191], [2.956, 10.198, 8.982], [3.072, 6.948, 5.672]], "Zn": [[1.698, 4.632, 0.476], [6.214, 7.883, 5.602], [7.623, 2.673, 5.098], [6.899, 4.071, 2.628], [5.379, 1.193, 7.56], [5.301, 1.853, 3.191], [8.409, 4.041, 10.572], [6.488, 1.708, 0.163], [3.347, 4.31, 3.061], [9.786, 9.053, 4.116], [10.487, 7.285, 6.676], [9.14, 9.815, 10.643], [6.687, 3.632, 8.195], [10.507, 1.812, 5.533], [10.393, 9.837, 7.887], [5.066, 6.816, 8.494], [7.483, 10.625, 5.228], [7.182, 8.642, 3.118], [1.052, 6.663, 3.326], [6.341, 9.481, 8.291], [1.336, 4.255, 5.218]]}}, "structure_relaxed_by_dft": {"cubic_cell_side_angstrom": 10.805, "positions_angstrom": {"In": [[3.456, 7.314, 0.881], [5.134, 4.856, 10.689], [1.141, 9.454, 1.473], [10.226, 4.357, 7.845], [4.111, 9.817, 3.47], [1.37, 9.563, 5.557], [3.037, 1.91, 5.868], [1.396, 1.18, 3.217], [3.176, 1.832, 0.515], [8.082, 6.901, 8.639], [5.255, 4.468, 5.537], [8.268, 1.264, 8.056], [0.929, 7.501, 9.425], [10.296, 3.814, 2.438], [0.152, 1.805, 10.411], [6.194, 8.921, 0.312]], "O": [[0.823, 3.652, 9.445], [8.714, 1.442, 5.997], [2.459, 5.569, 4.295], [10.004, 7.279, 3.25], [6.46, 1.827, 9.055], [1.554, 9.279, 7.845], [2.262, 2.934, 4.006], [7.345, 2.102, 3.175], [4.905, 8.714, 1.886], [3.424, 6.44, 7.594], [2.704, 0.117, 1.993], [6.067, 2.787, 6.492], [10.201, 1.93, 3.419], [4.246, 0.897, 4.45], [7.573, 0.155, 0.735], [10.479, 8.235, 0.375], [7.664, 8.861, 9.624], [0.636, 9.937, 3.505], [3.596, 5.151, 1.364], [6.437, 7.716, 7.489], [0.537, 3.169, 6.592], [7.882, 7.595, 4.689], [10.407, 4.696, 4.373], [8.656, 3.302, 8.657], [7.749, 7.942, 1.463], [8.418, 10.289, 3.506], [2.222, 7.891, 2.392], [9.961, 7.962, 8.442], [4.955, 6.456, 5.219], [3.728, 3.617, 9.7], [2.316, 8.843, 10.452], [3.351, 8.887, 5.229], [6.371, 5.324, 8.858], [5.132, 3.789, 3.552], [1.339, 0.813, 5.446], [4.87, 9.837, 9.502], [6.02, 9.472, 4.44], [9.821, 0.385, 9.105], [9.345, 2.665, 0.847], [3.338, 3.874, 6.651], [2.291, 6.068, 10.072], [2.018, 0.847, 9.945], [8.977, 5.854, 10.294], [6.686, 3.738, 0.639], [7.34, 4.557, 4.85], [10.057, 9.357, 6.04], [5.131, 7.021, 10.452], [0.321, 5.517, 1.558], [8.497, 5.188, 2.459], [0.897, 5.831, 7.791], [1.106, 7.426, 5.43], [9.05, 5.891, 6.763], [4.974, 1.64, 1.314], [10.385, 0.16, 1.027], [3.581, 0.65, 7.496], [6.882, 10.774, 7.045], [1.405, 2.741, 1.27]], "Sn": [[8.807, 5.872, 4.548], [2.489, 4.674, 8.435], [9.382, 6.754, 1.308], [8.792, 0.964, 2.18], [2.955, 10.183, 8.971], [3.065, 6.94, 5.658]], "Zn": [[1.692, 4.621, 0.462], [6.193, 7.897, 5.594], [7.607, 2.681, 5.089], [6.872, 4.07, 2.611], [5.365, 1.187, 7.535], [5.305, 1.842, 3.199], [8.39, 4.029, 10.548], [6.474, 1.7, 0.164], [3.334, 4.295, 3.044], [9.767, 9.031, 4.098], [10.465, 7.272, 6.659], [9.128, 9.782, 10.626], [6.67, 3.625, 8.182], [10.488, 1.823, 5.517], [10.363, 9.819, 7.878], [5.048, 6.813, 8.479], [7.496, 10.612, 5.218], [7.149, 8.631, 3.107], [1.063, 6.652, 3.317], [6.338, 9.47, 8.273], [1.325, 4.257, 5.223]]}}, "run_times": ["melt and quench on the learned potential PET-MAD-S 1.6 (with VASP's single points, to correct its pressure), 6 runs (98 to 102 atoms): 2,151 to 4,548 s each on 16 vCPUs (AMD EPYC, Intel Xeon).", "r²SCAN+rVV10 relaxation in VASP, 6 runs (98 to 102 atoms): 936 to 3,394 s each on 16 vCPUs (AMD EPYC).", "r²SCAN response to a field in VASP, 4 runs (98 to 102 atoms): 2,132 to 4,033 s each on 16 vCPUs (AMD EPYC, Intel Xeon).", "r²SCAN+rVV10 force constants in VASP, 4 runs (98 to 102 atoms): 1,496 to 2,043 s each on 16 vCPUs (AMD EPYC, Intel Xeon).", "r²SCAN+rVV10 elastic constants in VASP, 6 runs (98 to 102 atoms): 2,287 to 7,445 s each on 16 vCPUs (AMD EPYC, Intel Xeon).", "HSE06 levels in VASP, 4 runs (98 to 102 atoms): 312 to 536 s each on 16 vCPUs (AMD EPYC, Intel Xeon).", "r²SCAN optical spectrum in VASP, 4 runs (98 to 102 atoms): 1,180 to 2,487 s each on 16 vCPUs (AMD EPYC, Intel Xeon).", "r²SCAN response to a field in VASP (again, by damped steps, as the Born charges had missed their sum rule) (102 atoms): 7,812 s on 16 vCPUs (AMD EPYC)."]}